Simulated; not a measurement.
{"formula": "Mg3Ni3PdO8", "space_group": "R-3m", "property": "band gap and magnetic moments under pressure", "method": {"name": "r²SCAN+U (U = 2.4 eV on Ni), from cells of slightly less and more volume with the shape and atoms relaxed, at 0 K", "program": "dft", "known_error": "In our tests of r²SCAN on nine mostly stiff crystals without moments, the gap's dE/d ln V was on average 1.0 eV from the measured one and its dE/dP 7 meV per GPa, though a soft crystal's error per GPa can be many times that, and those tests say nothing of a magnet's slopes."}, "notes": ["The remaining notes are on the crystal's structure and ground state.", "In our tests on oxides of divalent Mn or Ni, the gap in r²SCAN with a U was mostly too narrow, by up to 1.8 eV.", "r²SCAN+U can choose the wrong magnetic order, or give one to a crystal that really has none."], "values": {"gap_slope_with_pressure_meV_per_GPa": -9.2, "gap_slope_with_log_volume_eV": 1.5, "least_direct_gap_slope_with_log_volume_eV": 1.08, "log_moment_slope_with_log_volume": -0.02, "hydrostatic_bulk_modulus_GPa": 162}, "structure": {"cell": {"a": 5.961, "c": 14.516}, "sites": [["Mg", "9d", 0.5, 0, 0.5], ["Ni", "9e", 0.5, 0, 0], ["Pd", "3a", 0, 0, 0], ["O", "6c", 0, 0, 0.2485], ["O", "18h", 0.1581, 0.8419, 0.0791]], "relaxed_in": "r²SCAN+U (U = 2.4 eV on Ni)", "starting_structure": "a calculated one from the Alexandria database"}, "ground_state": {"method": "r²SCAN+U", "program": "dft", "energy_above_hull_meV_per_atom": 10, "band_gap_eV": 2.06, "magnetic_order": "antiferromagnetic"}, "notes_on_the_results": {"notes": ["With 2% less and more volume (steps of 0.02 in ln V), and the shape and atoms relaxed, in the same magnetic order, the pressure changes by +3.38 and −3.11 GPa, which is a bulk modulus of 162 GPa. Each 1% of volume changes a by 0.32% and c by 0.35%.", "The r²SCAN+U gap changes by −31 meV when squeezed and by +29 meV when stretched, so dE/d ln V is 1.50 eV and dE/dP is −9.2 meV per GPa.", "The least direct gap changes by −25 meV when squeezed and by +18 meV when stretched, so its dE/d ln V is 1.08 eV and its dE/dP is −6.6 meV per GPa.", "The integral of the spin density's size, which is 0.41 μB per atom, changes by +0.03% when squeezed and by −0.03% when stretched, so d ln m/d ln V is −0.02."]}, "run_times": {"this_property": ["r²SCAN+U relaxation in a fixed cell, 5 runs (30 atoms, 196 k-points, spin-polarised): from 28 s (1 step) to 40 s (3 steps) on 16 vCPUs (AMD EPYC), summing to 2.8 min.", "r²SCAN+U single point with band energies, 3 runs (30 atoms, 196 k-points, bands at 22 k-points, spin-polarised): 21 to 28 s each on 16 vCPUs (AMD EPYC), summing to 71 s.", "Together these used 63 vCPU-minutes."]}}